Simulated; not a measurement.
{"formula": "C17H12ClNO5", "space_group": "P-1", "property": "relaxed structure and formation energy", "method": {"name": "r²SCAN+rVV10", "program": "dft", "known_error": "On molecular and organic crystals with hydrogen in our tests, none with a Hubbard U, it put 14 formation energies 0.1 eV per atom below their measured enthalpies, and made volumes 5% too small, on average. Its competing phases and elements may have used any of our builds. Put on one zero, their energies agreed within 0.13 meV per atom in nine of ten, but about one magnetic run in fifty ended in another state."}, "notes": ["The hull is built from a list of measured and predicted phases of these elements, in the same method. Most of those were relaxed by a learned potential and then loosely by DFT, which in a few left the potential's cell as it was.", "The formation energy leaves out zero-point energy, which matters with so much hydrogen.", "The cohesive energy is relative to free atoms, and not to free molecules.", "An organic compound can lie far above the hull and still keep, since its bonds change only over high barriers.", "The groups are judged by their atoms' distances, and leave out bonds to metals.", "A label such as C1 counts that element's sites, in the structure's order.", "The formation energy is relative to graphite, H₂ molecules, O₂ molecules, N₂ molecules and Cl₂ molecules.", "Our list of phases has no other structure of this formula, so none was compared.", "In a crystal of molecules, the gap in r²SCAN+rVV10 was typically 35 to 45% narrower than by G₀W₀ in our tests."], "structure": {"cell": {"a": 6.871, "b": 9.658, "c": 11.924, "alpha": 111.46, "beta": 95.31, "gamma": 96.6}, "sites": [["C", "2i", 0.0037, 0.292, 0.1452], ["C", "2i", 0.0346, 0.6693, 0.4385], ["C", "2i", 0.0414, 0.3044, 0.3607], ["C", "2i", 0.0919, 0.6873, 0.5566], ["C", "2i", 0.1226, 0.1676, 0.0906], ["C", "2i", 0.1688, 0.3367, 0.5954], ["C", "2i", 0.2216, 0.7736, 0.1735], ["C", "2i", 0.2372, 0.3578, 0.7225], ["C", "2i", 0.2426, 0.314, 0.3936], ["C", "2i", 0.2663, 0.7119, 0.7314], ["C", "2i", 0.2632, 0.6293, 0.1127], ["C", "2i", 0.3031, 0.3282, 0.5124], ["C", "2i", 0.3208, 0.085, 0.9336], ["C", "2i", 0.3565, 0.8786, 0.2691], ["C", "2i", 0.4383, 0.5892, 0.1491], ["C", "2i", 0.4262, 0.3084, 0.7526], ["C", "2i", 0.469, 0.1633, 0.6948], ["H", "2i", 0.0935, 0.4013, 0.1649], ["H", "2i", 0.1233, 0.7193, 0.9215], ["H", "2i", 0.1376, 0.6624, 0.3737], ["H", "2i", 0.0854, 0.8062, 0.1456], ["H", "2i", 0.1612, 0.5481, 0.036], ["H", "2i", 0.2491, 0.0392, 0.8393], ["H", "2i", 0.3474, 0.3082, 0.3301], ["H", "2i", 0.3291, 0.993, 0.3132], ["H", "2i", 0.3262, -0.0038, 0.9688], ["H", "2i", 0.4589, 0.3342, 0.5417], ["H", "2i", 0.4688, 0.1448, 0.9419], ["H", "2i", 0.4732, 0.4773, 0.103], ["O", "2i", 0.1371, 0.0634, 0.1221], ["O", "2i", 0.1438, 0.4188, 0.8045], ["O", "2i", 0.2065, 0.1936, 0.0026], ["O", "2i", 0.2797, 0.6982, 0.6131], ["O", "2i", 0.4076, 0.7217, 0.8034], ["N", "2i", 0.0704, 0.7117, 0.7469], ["Cl", "2i", 0.2927, 0.0247, 0.5845]], "relaxed_in": "r²SCAN+rVV10", "before_relaxation": {"source": "a measured one from the Crystallography Open Database", "space_group": "P-1", "cell": {"a": 7.019, "b": 10.033, "c": 12.279, "alpha": 112.97, "beta": 95.78, "gamma": 95.01}, "sites": [["C", "2i", 0.0089, 0.3024, 0.1635], ["C", "2i", 0.0214, 0.6722, 0.4339], ["C", "2i", 0.0509, 0.3073, 0.3724], ["C", "2i", 0.0772, 0.6862, 0.5476], ["C", "2i", 0.1226, 0.1806, 0.1025], ["C", "2i", 0.1773, 0.3326, 0.5994], ["C", "2i", 0.226, 0.7814, 0.1775], ["C", "2i", 0.2447, 0.3509, 0.7231], ["C", "2i", 0.2469, 0.3142, 0.4041], ["C", "2i", 0.251, 0.7039, 0.7158], ["C", "2i", 0.261, 0.6395, 0.1223], ["C", "2i", 0.3069, 0.3257, 0.5189], ["C", "2i", 0.3192, 0.1057, 0.9505], ["C", "2i", 0.3602, 0.8834, 0.2673], ["C", "2i", 0.4309, 0.5979, 0.1564], ["C", "2i", 0.432, 0.302, 0.7518], ["C", "2i", 0.4702, 0.1592, 0.6976], ["H", "2i", 0.0901, 0.3952, 0.1869], ["H", "2i", 0.1005, 0.7011, 0.8929], ["H", "2i", 0.1099, 0.6662, 0.3812], ["H", "2i", 0.1108, 0.8086, 0.1541], ["H", "2i", 0.1695, 0.5713, 0.0616], ["H", "2i", 0.2525, 0.0518, 0.8707], ["H", "2i", 0.3342, 0.3112, 0.3513], ["H", "2i", 0.3372, 0.9798, 0.304], ["H", "2i", 0.3445, 0.0395, 0.9876], ["H", "2i", 0.4377, 0.329, 0.5431], ["H", "2i", 0.4392, 0.1572, 0.9477], ["H", "2i", 0.4542, 0.502, 0.1177], ["O", "2i", 0.1396, 0.0775, 0.126], ["O", "2i", 0.1522, 0.4083, 0.8036], ["O", "2i", 0.2012, 0.2088, 0.0189], ["O", "2i", 0.263, 0.694, 0.6019], ["O", "2i", 0.3895, 0.7097, 0.784], ["N", "2i", 0.0608, 0.7052, 0.7321], ["Cl", "2i", 0.2941, 0.0264, 0.5921]]}}, "values": {"formation_energy_eV_per_atom": -0.266, "energy_above_hull_meV_per_atom": 265, "cohesive_energy_eV_per_atom": 5.25, "band_gap_eV": 2.91, "gap_is_direct": false, "least_direct_gap_eV": 2.97, "density_g_per_cm3": 1.59, "volume_Å3_per_atom": 10.05, "magnetic_order": "none", "covalent_groups_of_non_metals_per_formula_unit": {"C17H12ClNO5": 1}, "dimensions_of_bonding": 0, "is_polar": false, "nearest_neighbours_Å": {"C–H": 1.08, "C–O": 1.21, "C–C": 1.37, "C–N": 1.38, "C–Cl": 1.74}, "neighbours": {"C1": "2 H at 1.09 Å (107° apart), 1 N at 1.44 Å and 1 C at 1.51 Å (N–C–C 113°)", "C2, C7, C9, C11, C12, C14 and C15": "1 H at 1.08 Å and 2 C at 1.37 to 1.41 Å (C–C–C 116 to 122°)", "C3": "1 N at 1.38 Å and 2 C at 1.38 and 1.39 Å", "C4": "2 C at 1.37 and 1.39 Å and 1 O at 1.37 Å", "C5": "2 O at 1.21 and 1.33 Å (127° apart) and 1 C at 1.51 Å", "C6 and C16": "3 C at 1.40 to 1.49 Å", "C8": "1 O at 1.22 Å and 2 C at 1.48 and 1.49 Å", "C10": "2 O at 1.21 and 1.38 Å and 1 N at 1.38 Å", "C13": "3 H at 1.09 Å and 1 O at 1.44 Å", "C17": "2 C at 1.39 and 1.40 Å (121° apart) and 1 Cl at 1.74 Å", "H1, H2, H3, H4, H5, H6, H7, H8, H9, H10, H11 and H12": "1 C at 1.08 to 1.09 Å", "O1, O2 and O5": "1 C at 1.21 to 1.22 Å", "O3 and O4": "2 C at 1.33 to 1.44 Å (108 to 118° apart)", "N": "3 C (2 at 1.38 and 1 at 1.44 Å)", "Cl": "1 C at 1.74 Å"}, "lowest_mixture_of_other_formulas": [{"formula": "C", "share_of_atoms": 0.458}, {"formula": "H2O", "space_group": "R-3", "share_of_atoms": 0.333, "formation_energy_eV_per_atom": -1.067, "structure_is_from": "the Materials Project"}, {"formula": "NH4Cl", "space_group": "P-43m", "share_of_atoms": 0.167, "formation_energy_eV_per_atom": -0.706, "structure_is_from": "the Materials Project"}, {"formula": "CO2", "space_group": "Pa-3", "share_of_atoms": 0.042, "formation_energy_eV_per_atom": -1.384, "structure_is_from": "the Materials Project"}], "energy_above_that_mixture_meV_per_atom": 265}, "measured": ["Measured at 296 K: a = 7.019 Å, b = 10.033 Å, c = 12.279 Å, α = 112.97°, β = 95.78° and γ = 95.01° (Acta Crystallographica E, 2007; COD 2212407). The relaxed volume is 7.7% smaller. In the measured cell, the relaxed fractional coordinates put every atom but H within 0.24 Å of its measured place, and every H within 0.41 Å. A measured place of H is often rough, above all where it was found with X-rays, which hardly see H and put it too near the atom that it is bonded to."], "notes_on_the_results": {"notes": ["DFT reaches this structure both by itself and after a learned potential has taken the relaxation's first steps. No distortion of lower symmetry was looked for, except any that an order of spins or orbitals brings, so the crystal may be unstable against one.", "Its volume ends 8% smaller than in the measured structure from which it began. The calculation leaves out thermal and zero-point expansion.", "The strongest bonds, judged by their lengths, form separate C₁₇H₁₂O₅NCl groups, and the shortest contact between those is H–H at 2.26 Å. Between atoms other than H it is C–O at 2.95 Å.", "No moments survive from a start with parallel spins.", "The band gap is indirect, from the zone-boundary point k = (0.5, −0.5, 0.5) to the zone-boundary point k = (0, 0, 0.5). The least direct gap lies at the zone-boundary point k = (0, 0, 0.5). Here k is in the reciprocal axes of the conventional cell."]}, "run_times": {"relaxation_and_ground_state": ["The learned potential PET-MAD, first guess at the structure, which DFT may not use (72 atoms): 54 s on 4 vCPUs (AMD EPYC).", "r²SCAN+rVV10 single point, 2 runs (72 atoms, 18 k-points, spin-polarised): 16 to 19 s each on 16 vCPUs (AMD EPYC).", "r²SCAN+rVV10 relaxation, 4 runs (72 atoms): from 16 s (12 k-points, 7 steps) to 61 s (60 k-points, 2 steps) on 16 vCPUs, summing to 2.6 min.", "r²SCAN+rVV10 single point with band energies, 2 runs (72 atoms, 18 k-points): 23 s (bands at 60 k-points) and 35 s (bands at 82 k-points) on 16 vCPUs (AMD EPYC).", "Together these used 71 vCPU-minutes."]}}